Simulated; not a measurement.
{"formula": "RbNaCeBr6", "space_group": "P-31c", "property": "Bader charges", "method": {"name": "r²SCAN+rVV10, with Bader's analysis of the density", "program": "our DFT code", "known_error": "In our tests on over 100 crystals, our DFT code's and VASP's mean charges of an element differed by 0.01 e in the median, and by about 0.3 e at most, in perchlorates, where our DFT code's match a calculation with all the electrons."}, "notes": ["A Bader charge is not an oxidation state: in a salt it's usually smaller, and in an alloy it also counts how the atoms share the space.", "Our own script averages the atoms' charges, and gives any maximum of the density on a bond between two like atoms of a non-metal or metalloid to those atoms.", "The remaining notes are on the crystal's structure and ground state.", "r²SCAN leaves the 4f electron of trivalent Ce at the Fermi level, which can make an insulator a metal. A partly filled 4f shell has several states in r²SCAN, and a calculation can end in one that is up to 0.1 eV per atom above the lowest.", "The gap of a halide in r²SCAN+rVV10 is typically 25 to 35% too narrow, by our tests."], "caution": "The crystal's structure or ground state is in some doubt; see the notes after the results.", "values": {"mean_charges_e": {"Rb": 0.86, "Na": 0.88, "Ce": 2.07, "Br": -0.63}, "mean_basin_volumes_Å3": {"Rb": 29.5, "Na": 9.5, "Ce": 18.8, "Br": 44.5}}, "structure": {"cell": {"a": 7.46, "c": 14.003}, "sites": [["Rb", "2b", 0, 0, 0], ["Na", "2c", "1/3", "2/3", 0.25], ["Ce", "2d", "2/3", "1/3", 0.25], ["Br", "12i", 0.0145, 0.3819, 0.6335]], "relaxed_in": "r²SCAN+rVV10", "starting_structure": "a calculated one from the Alexandria database"}, "ground_state": {"method": "r²SCAN+rVV10", "program": "our DFT code", "energy_above_hull_meV_per_atom": 30, "magnetic_order": "none"}, "notes_on_the_results": {"notes": ["The basins leave out 4% of the cell, where the density is under 0.001 electrons per bohr³.", "The remaining notes are on the crystal's structure and ground state.", "Its Ce comes out tetravalent, with no moment, which is doubtful in a compound without N, O, F or Cl: in our tests Ce was trivalent in all 30 such compounds that had a gap and a measured structure, though most of their formulas ask for that. So the real crystal, if it exists, may have moments on Ce, and then a narrower gap or none, whatever the method's usual error."]}, "run_times": {"this_property": ["Our DFT code, r²SCAN+rVV10 single point with Bader charges (18 atoms, 75 k-points): 23 s on 16 vCPUs (Intel Xeon)."]}}